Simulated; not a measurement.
{"material": "amorphous Be₀.₆La₀.₄O₁.₂ on 4H-SiC", "family": "amorphous insulators on GaN and silicon carbide", "design": {"channel": "4H-SiC", "host": "Be", "guest": "La", "share": 0.4, "nitrogen": 0}, "what": "one cell of amorphous Be₀.₆La₀.₄O₁.₂", "formula": "Be33La22O66", "method": "Quenched from the melt with the learned potential PET-MAD, which also gave the vibrations, and relaxed with its cell in r²SCAN (our DFT code). The gap with vibrations is from one snapshot, so its difference from the gap at rest is noisy. A gap is at Γ. It passes over one filled level for every 20 anions, and up to as many empty ones that are spread over fewer than ten atoms. The optical permittivity is from r²SCAN in VASP.", "check_against_measurements": {"summary": "Barriers for holes were compared with 18 photoemission values from three groups, mostly of simple oxides on GaN. A change of insulator within one group's values was 0.63 eV off, against 1.03 eV for predicting no change, but among the metal oxides alone it was hardly better than predicting no change. Barriers for electrons failed the same check (1.6 eV off, no better than no change), and oxynitrides, the interface's own dipole and the other properties are unchecked.", "properties": {"barrier for holes": {"bar": "missed, with an error in a change of 0.63 eV, where 0.5 was allowed and predicting no change gives 1.03", "least_change_taken_as_resolved": "0.65 eV"}}, "failed": {"barrier for electrons": "an error in a change of 1.63 eV, against a bar of 0.50 and 1.60 for predicting no change"}}, "known_limit": "Against 12 measured cases on GaN and SiC, ten of this method's conduction edges were within about 0.8 eV, as often high as low. MgO's was about 3 eV too low, and that of an oxide of Al and Ti 1.5 eV too high. So a change in the barrier for electrons between insulators was no better than predicting none.", "caveats": ["By our own rule, a cell is partly crystallised if its cations' strongest Bragg peak is over half a perfect crystal's. Glassy ones have 0.15 to 0.4 of it, and some lie between.", "The hybrid's gaps of these glasses can miss those of real films by about 2 eV either way. Silica's is 9.9 eV against a measured 8.9 (Afanas'ev and Stesmans, 2000), and MgO's barriers on GaN are 2.3 eV for holes and 0.1 for electrons, against a measured 1.2 and 2.8 (Supardan and colleagues, 2019)."], "quench_ps": 14.4, "partly_crystallised": false, "density_g_cm3": 5.084, "optical_permittivity_zz": 3.689, "gap_ev": {"r2scan": 4.741, "hse06": 5.525, "dielectric_dependent_pbe0": 6.473, "dielectric_dependent_pbe0_with_vibrations": 6.21}, "cations": {"Be": {"anions_around": 3.636, "median_bond_angstrom": 1.615}, "La": {"anions_around": 7.773, "median_bond_angstrom": 2.534}}, "largest_force_left_ev_angstrom": 0.053, "structure_from_learned_potential": {"lattice_angstrom": [[11.276, 0.0, 0.0], [0.0, 11.276, 0.0], [0.0, 0.0, 11.276]], "sites_fractional": [["O", 0.8327, 0.7782, 0.5903], ["La", 0.3954, 0.9098, 0.4553], ["O", 0.8786, 0.1031, 0.8643], ["La", 0.4541, 0.3796, 0.6968], ["La", 0.8847, 0.7294, 0.248], ["Be", 0.8514, 0.7951, 0.9406], ["Be", 0.0289, 0.8073, 0.0371], ["O", 0.5904, 0.0228, 0.9233], ["O", 0.0338, 0.5319, 0.6088], ["O", 0.4911, 0.1939, 0.7851], ["Be", 0.9144, 0.0731, 0.5907], ["Be", 0.0041, 0.4213, 0.249], ["La", 0.0968, 0.99, 0.3085], ["La", 0.289, 0.7247, 0.8302], ["O", 0.5044, 0.6427, 0.0994], ["O", 0.0724, 0.819, 0.1757], ["Be", 0.7606, 0.7864, 0.7162], ["O", 0.1001, 0.2001, 0.0878], ["Be", 0.5907, 0.0857, 0.2372], ["La", 0.7, 0.1413, 0.7514], ["O", 0.9176, 0.3255, 0.1743], ["Be", 0.5715, 0.145, 0.5111], ["Be", 0.3431, 0.4681, 0.9272], ["La", 0.3987, 0.0189, 0.756], ["Be", 0.2219, 0.1199, 0.0609], ["O", 0.3865, 0.2818, 0.4966], ["Be", 0.174, 0.9872, 0.6061], ["La", 0.9353, 0.2852, 0.9515], ["O", 0.2333, 0.0025, 0.1391], ["O", 0.1786, 0.8984, 0.4822], ["La", 0.925, 0.5715, 0.8029], ["O", 0.7012, 0.2771, 0.9079], ["Be", 0.2016, 0.8607, 0.1057], ["O", 0.2695, 0.1091, 0.9261], ["O", 0.8692, 0.3665, 0.7561], ["O", 0.4935, 0.815, 0.8669], ["O", 0.7148, 0.5802, 0.5337], ["Be", 0.9773, 0.5679, 0.0623], ["O", 0.3048, 0.089, 0.3544], ["O", 0.7921, 0.01, 0.5762], ["O", 0.9347, 0.9012, 0.991], ["O", 0.5399, 0.0318, 0.5843], ["Be", 0.4688, 0.5189, 0.1382], ["Be", 0.9885, 0.1992, 0.1895], ["Be", 0.4056, 0.6736, 0.5844], ["Be", 0.1481, 0.5138, 0.9319], ["O", 0.0252, 0.1836, 0.3254], ["La", 0.0501, 0.3013, 0.645], ["O", 0.9124, 0.9059, 0.3997], ["O", 0.5263, 0.4097, 0.0807], ["O", 0.911, 0.082, 0.1758], ["O", 0.1462, 0.5657, 0.8059], ["Be", 0.5521, 0.7916, 0.728], ["O", 0.1448, 0.3738, 0.2491], ["Be", 0.1724, 0.5375, 0.6663], ["Be", 0.2696, 0.3457, 0.5236], ["La", 0.4828, 0.8497, 0.1075], ["O", 0.6301, 0.2483, 0.5788], ["O", 0.0343, 0.0239, 0.632], ["O", 0.2798, 0.0795, 0.59], ["O", 0.9953, 0.5529, 0.1949], ["O", 0.1062, 0.237, 0.8298], ["O", 0.3101, 0.2172, 0.1478], ["Be", 0.8116, 0.8878, 0.4994], ["Be", 0.0853, 0.302, 0.3701], ["O", 0.1735, 0.2649, 0.473], ["O", 0.7091, 0.8209, 0.9686], ["O", 0.6865, 0.9658, 0.2369], ["O", 0.3242, 0.3377, 0.8936], ["O", 0.2043, 0.9015, 0.7254], ["O", 0.4417, 0.7974, 0.6431], ["La", 0.0648, 0.0011, 0.855], ["O", 0.4214, 0.5452, 0.8462], ["O", 0.9353, 0.6901, 0.0185], ["O", 0.4952, 0.5667, 0.589], ["Be", 0.7372, 0.3952, 0.8341], ["Be", 0.2508, 0.6437, 0.4855], ["O", 0.6399, 0.4005, 0.3515], ["O", 0.1423, 0.6119, 0.4161], ["Be", 0.3345, 0.0841, 0.2145], ["O", 0.3028, 0.7806, 0.1556], ["O", 0.2552, 0.5343, 0.0117], ["O", 0.2437, 0.4189, 0.632], ["O", 0.9872, 0.4112, 0.399], ["La", 0.7732, 0.0228, 0.0416], ["Be", 0.6189, 0.8922, 0.8791], ["Be", 0.6259, 0.5767, 0.6485], ["O", 0.4671, 0.0565, 0.1792], ["La", 0.5594, 0.6132, 0.3714], ["Be", 0.1875, 0.2804, 0.1624], ["Be", 0.8154, 0.6648, 0.5173], ["Be", 0.2334, 0.2375, 0.8816], ["O", 0.8943, 0.2026, 0.5486], ["O", 0.586, 0.1282, 0.3764], ["O", 0.6497, 0.6887, 0.7292], ["La", 0.6057, 0.6091, 0.9233], ["Be", 0.6325, 0.8893, 0.3361], ["O", 0.9208, 0.643, 0.4357], ["O", 0.868, 0.7682, 0.8052], ["Be", 0.6555, 0.9494, 0.5868], ["O", 0.5203, 0.8207, 0.3079], ["O", 0.653, 0.4566, 0.7334], ["La", 0.4981, 0.2145, 0.9976], ["La", 0.7279, 0.4143, 0.159], ["O", 0.1565, 0.8292, 0.9694], ["Be", 0.0221, 0.5381, 0.4586], ["La", 0.0461, 0.7747, 0.5653], ["O", 0.4077, 0.5006, 0.2613], ["O", 0.2491, 0.6525, 0.6228], ["La", 0.4629, 0.2966, 0.3037], ["La", 0.2227, 0.6018, 0.2177], ["O", 0.6736, 0.8726, 0.4635], ["O", 0.7785, 0.489, 0.9407], ["Be", 0.2835, 0.1637, 0.4753], ["La", 0.7679, 0.3821, 0.5236], ["La", 0.8106, 0.1116, 0.3525], ["O", 0.6592, 0.8985, 0.7281], ["O", 0.025, 0.477, 0.9726], ["O", 0.7243, 0.613, 0.2366], ["O", 0.6559, 0.1925, 0.165], ["O", 0.3669, 0.6938, 0.4425]]}, "structure_after_r2scan": {"lattice_angstrom": [[11.261, 0.021, 0.046], [0.021, 11.34, 0.03], [0.046, 0.03, 11.278]], "sites_fractional": [["O", 0.8318, 0.7784, 0.5899], ["La", 0.3966, 0.91, 0.4558], ["O", 0.8779, 0.1041, 0.8651], ["La", 0.4512, 0.3814, 0.6971], ["La", 0.8857, 0.73, 0.2485], ["Be", 0.8509, 0.7954, 0.9405], ["Be", 0.0293, 0.8082, 0.0368], ["O", 0.5894, 0.0223, 0.921], ["O", 0.0339, 0.5343, 0.6106], ["O", 0.4893, 0.1943, 0.7842], ["Be", 0.9144, 0.073, 0.5906], ["Be", 0.006, 0.4233, 0.2504], ["La", 0.0977, 0.992, 0.308], ["La", 0.2881, 0.7241, 0.8304], ["O", 0.5048, 0.6408, 0.1018], ["O", 0.0725, 0.8217, 0.1753], ["Be", 0.7599, 0.7851, 0.7161], ["O", 0.101, 0.202, 0.0881], ["Be", 0.5903, 0.0836, 0.2364], ["La", 0.6999, 0.1417, 0.7494], ["O", 0.9182, 0.329, 0.1766], ["Be", 0.5688, 0.1446, 0.5114], ["Be", 0.3425, 0.468, 0.929], ["La", 0.3995, 0.0185, 0.7569], ["Be", 0.2222, 0.1209, 0.0608], ["O", 0.3875, 0.278, 0.4961], ["Be", 0.174, 0.9848, 0.6063], ["La", 0.9335, 0.2852, 0.9516], ["O", 0.2336, 0.0031, 0.1373], ["O", 0.1788, 0.8984, 0.4816], ["La", 0.9271, 0.5722, 0.8046], ["O", 0.6995, 0.2775, 0.9058], ["Be", 0.2018, 0.8621, 0.105], ["O", 0.2679, 0.111, 0.925], ["O", 0.8691, 0.3688, 0.7556], ["O", 0.4923, 0.815, 0.868], ["O", 0.7145, 0.5816, 0.5337], ["Be", 0.9796, 0.5689, 0.0639], ["O", 0.3048, 0.0863, 0.3534], ["O", 0.7923, 0.0094, 0.5766], ["O", 0.9332, 0.9005, 0.9903], ["O", 0.5406, 0.0322, 0.5873], ["Be", 0.4691, 0.5172, 0.1401], ["Be", 0.9887, 0.2021, 0.1902], ["Be", 0.4047, 0.674, 0.5843], ["Be", 0.1479, 0.5116, 0.9325], ["O", 0.0239, 0.1841, 0.3257], ["La", 0.0477, 0.3034, 0.642], ["O", 0.9132, 0.9075, 0.3995], ["O", 0.5252, 0.4083, 0.0817], ["O", 0.9083, 0.0887, 0.1729], ["O", 0.1477, 0.5634, 0.8062], ["Be", 0.551, 0.7899, 0.729], ["O", 0.1455, 0.3723, 0.2502], ["Be", 0.1726, 0.5367, 0.6657], ["Be", 0.2701, 0.342, 0.5222], ["La", 0.4864, 0.8488, 0.1078], ["O", 0.6307, 0.2479, 0.5747], ["O", 0.0342, 0.0241, 0.6325], ["O", 0.2809, 0.0758, 0.5897], ["O", 0.9993, 0.5544, 0.1963], ["O", 0.1043, 0.2398, 0.8284], ["O", 0.3108, 0.2158, 0.1474], ["Be", 0.8124, 0.8889, 0.4995], ["Be", 0.0866, 0.3013, 0.3703], ["O", 0.1747, 0.2612, 0.4724], ["O", 0.708, 0.821, 0.969], ["O", 0.687, 0.9663, 0.2365], ["O", 0.3221, 0.3392, 0.8937], ["O", 0.2015, 0.8987, 0.7247], ["O", 0.441, 0.7962, 0.6447], ["La", 0.0649, 0.0022, 0.8539], ["O", 0.4217, 0.5448, 0.8479], ["O", 0.9377, 0.6905, 0.019], ["O", 0.4945, 0.567, 0.5888], ["Be", 0.7373, 0.3957, 0.8318], ["Be", 0.2511, 0.6449, 0.4853], ["O", 0.6433, 0.398, 0.3515], ["O", 0.1429, 0.6137, 0.4164], ["Be", 0.3352, 0.0827, 0.2132], ["O", 0.3037, 0.783, 0.1545], ["O", 0.2535, 0.5339, 0.0129], ["O", 0.2425, 0.4178, 0.6283], ["O", 0.99, 0.4118, 0.4028], ["La", 0.7723, 0.0229, 0.0412], ["Be", 0.6187, 0.8918, 0.8784], ["Be", 0.6247, 0.5766, 0.6482], ["O", 0.4678, 0.0543, 0.1765], ["La", 0.5594, 0.6126, 0.3713], ["Be", 0.189, 0.2812, 0.1618], ["Be", 0.8155, 0.6655, 0.5174], ["Be", 0.2314, 0.2391, 0.8809], ["O", 0.8923, 0.2024, 0.5501], ["O", 0.5817, 0.1228, 0.3767], ["O", 0.6489, 0.6875, 0.7293], ["La", 0.6051, 0.6082, 0.9235], ["Be", 0.6341, 0.8896, 0.3366], ["O", 0.9217, 0.6431, 0.4366], ["O", 0.8675, 0.7667, 0.805], ["Be", 0.6551, 0.9491, 0.588], ["O", 0.5232, 0.8201, 0.3087], ["O", 0.6516, 0.4561, 0.7323], ["La", 0.4975, 0.2147, 0.9966], ["La", 0.7285, 0.4157, 0.1578], ["O", 0.1567, 0.8303, 0.9692], ["Be", 0.0232, 0.5394, 0.4597], ["La", 0.0463, 0.775, 0.5659], ["O", 0.4081, 0.4989, 0.2637], ["O", 0.2497, 0.6514, 0.6228], ["La", 0.4661, 0.2949, 0.3026], ["La", 0.2254, 0.6044, 0.2181], ["O", 0.674, 0.8737, 0.4639], ["O", 0.7771, 0.488, 0.9398], ["Be", 0.2842, 0.1604, 0.4745], ["La", 0.7675, 0.3841, 0.5248], ["La", 0.8084, 0.1146, 0.3517], ["O", 0.6582, 0.896, 0.7283], ["O", 0.024, 0.477, 0.9738], ["O", 0.7269, 0.6117, 0.2363], ["O", 0.654, 0.1933, 0.1679], ["O", 0.3677, 0.6955, 0.4427]]}, "run_times": ["r²SCAN and HSE06 on the channel's crystal in our DFT code (8 atoms): 8 s on 16 vCPUs (Intel Xeon).", "melt, quench and vibrations of the glass with PET-MAD, 6 runs (121 atoms): 1,888 to 3,531 s each on 4 vCPUs (AMD EPYC, Intel Xeon).", "r²SCAN relaxation of the glass in our DFT code, 6 runs (121 atoms): 125 to 384 s each on 16 vCPUs (AMD EPYC, Intel Xeon).", "levels of the glass in our DFT code, once with HSE06 and twice with dielectric-dependent PBE0, 6 runs (121 atoms): 211 to 753 s each on 16 vCPUs (AMD EPYC, Intel Xeon).", "melt and quench of the insulator on the channel with PET-MAD, 10 runs (290 atoms): 890 to 1,743 s each on 16 vCPUs (AMD EPYC, Intel Xeon).", "r²SCAN relaxation of the stack in our DFT code, 10 runs (386 atoms): 164 to 440 s each on 16 vCPUs (AMD EPYC, Intel Xeon)."]}